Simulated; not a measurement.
{"formula": "Sr3CaIrO6", "space_group": "R-3c", "property": "dielectric response", "method": {"name": "PBEsol+U (U = 2.5 eV on Ir) perturbation theory, at 0 K, in its magnetic order and averaged over that order's domains", "program": "dft", "known_error": "In our tests of PBEsol on magnetic insulators, nearly all with a U, the electronic permittivity was typically 17% above the measured one (17 crystals, whose mean errors ran from 5 to 40%), and the static one typically 15% off, mostly too high, and at worst by about 43% (19, many measured at room temperature), but no tested crystal had a moment on a 4d or 5d metal."}, "notes": ["Those differ slightly, which adds to the error of any difference between the runs, and can by itself fail a check.", "The indices and the reflectance, at normal incidence, hold well below the gap and above the vibrations, and the polarisability is by Clausius and Mossotti's relation. A single permittivity is a mean over directions, and the single index and the reflectance follow from the mean electronic permittivity. The principal indices are listed lowest first, and the birefringence is their spread.", "Tensors have x along a and y in the plane of a and b, and a Born tensor is that of the atom at its site's listed position, with a row for each direction of the field.", "The listed frequencies are harmonic, at Γ and transverse, with each degenerate set given once. Stability away from Γ wasn't calculated.", "The remaining notes are on the crystal's structure and ground state.", "The ground state's two gaps alone don't show whether spin–orbit coupling has inverted the bands.", "The magnetic orders were compared without spin–orbit coupling, which is strong on Ir, and can change which is lowest.", "r²SCAN can choose the wrong magnetic order, or give one to a crystal that really has none."], "caution": "Some of these results are doubtful; see the notes after them.", "structure": {"cell": {"a": 9.743, "c": 11.459}, "sites": [["Sr", "18e", 0.3639, 0, 0.25], ["Ca", "6a", 0, 0, 0.25], ["Ir", "6b", 0, 0, 0], ["O", "36f", 0.0239, 0.1798, 0.3946]], "relaxed_in": "r²SCAN", "starting_structure": "a calculated one from the Materials Project"}, "values": {"static_permittivity": 15.4, "electronic_permittivity": 6.44, "ionic_permittivity": 9.01, "refractive_index": 2.54, "principal_refractive_indices": [2.503, 2.555, 2.555], "birefringence": 0.052, "reflectance_below_the_gap": 0.189, "electronic_polarisability_Å3_per_formula_unit": 23.7, "static_permittivity_tensor": [[15.8, 0, 0], [0, 15.8, 0], [0, 0, 14.7]], "electronic_permittivity_tensor": [[6.53, 0, 0], [0, 6.53, 0], [0, 0, 6.27]], "born_charges_e": [{"site": "Sr", "mean": 2.65, "tensor": [[2.62, 0, 0], [0, 2.95, 0.47], [0, 0.39, 2.38]]}, {"site": "Ca", "mean": 2.31, "tensor": [[1.51, 0, 0], [0, 1.51, 0], [0, 0, 3.91]]}, {"site": "Ir", "mean": 2.72, "tensor": [[2.75, -0.11, 0], [0.11, 2.75, 0], [0, 0, 2.65]]}, {"site": "O", "mean": -2.16, "tensor": [[-1.78, 0.42, -0.33], [0.36, -2.43, 0.75], [-0.32, 0.67, -2.29]]}], "infrared_active_frequencies_cm-1": [115, 120, 124, 137, 148, 180, 229, 250, 293, 305, 332, 369, 392, 402, 483, 484, 528], "permittivity_that_each_adds": [0.2, 0.24, 0.0, 0.76, 2.7, 1.26, 0.07, 0.01, 0.42, 0.46, 0.21, 0.01, 1.02, 0.21, 0.37, 0.61, 0.47], "other_optical_frequencies_cm-1": [113, 116, 118, 128, 147, 154, 162, 172, 189, 205, 214, 249, 268, 292, 300, 334, 357, 391, 425, 456, 513, 521, 547, 572, 610], "highest_polar_longitudinal_frequency_cm-1": 582}, "ground_state": {"method": "r²SCAN", "program": "dft", "energy_above_hull_meV_per_atom": 0, "magnetic_order": "ferromagnetic"}, "notes_on_the_results": {"notes": ["In r²SCAN the gap is under 0.3 eV, so the crystal was relaxed again in PBEsol+U, with a U of 2.5 eV on Ir. These results are for that crystal, and the structure that is given is the one from which it began. The new cell is 2.0% smaller, and its gap on the k-mesh is 0.30 eV.", "The least direct gap is only 0.36 eV in PBEsol+U, whose gaps are usually too narrow, so the electronic permittivity and the figures that follow from it may be too large. In our tests r²SCAN's ε∞ was 7% above measurement in GaAs, but 29% in Cu₂O, whose band edge has d states.", "Of the 9.01 that the ions add to the mean permittivity, 2.70 comes from the vibration at 148 cm⁻¹ (kinetic energy 47% Sr and 40% Ir), 1.26 from that at 180 cm⁻¹ (82% Sr) and 1.02 from that at 392 cm⁻¹ (79% O and 12% Ca). The lowest vibration that adds 0.1 or more is at 115 cm⁻¹ (71% Sr and 24% Ir), and adds 0.20. The polar vibrations' mean frequency, weighted by what each adds and taken over inverse squares, is 186 cm⁻¹.", "The lowest optical vibration's kinetic energy is 84% Sr and 12% Ca, and the highest one's 100% O.", "Spin–orbit coupling may invert the bands, and these values, which leave it out, could then be far off.", "With so narrow a gap the electronic permittivity can be far off.", "The structure's symmetry forbids piezoelectricity.", "A separate calculation in HSE06, on the structure that is given, gave a mean electronic permittivity of 4.17. HSE06 was usually the nearer to measurement in our tests on magnets, so this record's electronic permittivity and indices may be too high by more than its known error says. But with so narrow a gap HSE06's can be far off too.", "The remaining notes are on the crystal's structure and ground state.", "A distortion to a lower symmetry strains the crystal by up to 0.8% and shifts atoms by up to 0.03 Å, which is averaged out in the structure that is given.", "Without a U, the gap in r²SCAN of a compound with moments on an open d shell can be several times too narrow."]}, "run_times": {"this_property": ["PBEsol+U single point, 9 runs (22 atoms, spin-polarised): from 12 s (16 k-points, light settings) to 30 s (32 k-points) on 4 vCPUs (AMD EPYC), summing to 2.9 min.", "PBEsol+U single point (22 atoms, 128 k-points, spin-polarised): 20 s on 16 vCPUs (AMD EPYC).", "PBEsol+U search for the lowest filling of the orbitals, 2 runs (22 atoms, 12 k-points, spin-polarised, light settings): 11 s to 2.0 min each on 4 vCPUs (AMD EPYC).", "PBEsol+U relaxation, 2 runs (22 atoms, spin-polarised): 23 s (128 k-points, 2 steps) and 31 s (54 k-points, 9 steps) on 16 vCPUs (AMD EPYC).", "PBEsol+U single point (22 atoms, 16 k-points, spin-polarised, light settings): 19 s on 4 vCPUs (AMD EPYC).", "PBEsol+U single point with band energies, 3 runs (22 atoms, 128 k-points, spin-polarised): from 22 s (bands at 26 k-points) to 32 s (bands at 131 k-points) on 16 vCPUs (AMD EPYC), summing to 78 s.", "PBEsol+U DFPT Γ-point phonons, permittivity and Born charges with their ground state (22 atoms, 128 k-points, 360-point k-mesh for the field's response in a reduced basis, spin-polarised): 43 min on 32 vCPUs (AMD EPYC).", "Together these used 24 vCPU-hours."]}}